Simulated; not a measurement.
{"formula": "MoGaGe", "space_group": "P3_212", "property": "electric field gradients and quadrupole couplings", "method": {"name": "r²SCAN", "program": "dft", "known_error": "In our tests on 74 crystals, 83 quadrupole couplings of various elements lay typically 10% from the measured ones, and within 25% four times in five, though small ones can be far off."}, "notes": ["The gradients are for atoms at rest. Vzz is the tensor's principal value of largest size. A coupling is the size of eQVzz/h, for the isotope's tabulated quadrupole moment Q (Stone, IAEA, INDC(NDS)-0833, 2021)."], "caution": "Some of these results are doubtful; see the notes after them.", "structure": {"cell": {"a": 4.842, "c": 6.659}, "sites": [["Mo", "3a", 0.1621, 0.8379, "2/3"], ["Ga", "3a", 0.4973, 0.5027, "2/3"], ["Ge", "3a", 0.8277, 0.1723, "2/3"]], "relaxed_in": "r²SCAN", "starting_structure": "a calculated one, made by putting other elements into a structure from the Materials Project or the Crystallography Open Database and relaxing it with the learned potential PET-OMat"}, "values": {"sites": {"Mo": {"Vzz_1e21_V_per_m2": -3.91, "asymmetry": 0.22, "isotope": "95Mo", "quadrupole_coupling_size_MHz": 2.08, "highest_NQR_line_MHz": 0.618}, "Ga": {"Vzz_1e21_V_per_m2": -6.81, "asymmetry": 0.32, "Vzz_axis": "at 69° to its shortest bond (to Ge)", "isotope": "69Ga", "quadrupole_coupling_size_MHz": 28.2, "highest_NQR_line_MHz": 14.3}, "Ge": {"Vzz_1e21_V_per_m2": -6.9, "asymmetry": 0.36, "isotope": "73Ge", "quadrupole_coupling_size_MHz": 32.7, "highest_NQR_line_MHz": 5.4}}}, "ground_state": {"method": "r²SCAN", "program": "dft", "energy_above_hull_meV_per_atom": 20, "magnetic_order": "none"}, "notes_on_the_results": {"notes": ["By Löwdin's projections, Ga's p orbital along the axis of Vzz holds 0.81 electrons, and the two across it 0.68 each on average. These counts move charge from anions to cations, so they compare only between sites with like neighbours, and to about 0.03 electron. In our tests an imbalance of under 0.2 electron followed the gradient poorly.", "At Mo and Ge, a coarser mesh of k-points may change the gradient by up to a quarter, or by 0.04 × 10²¹ V/m² where it is small."]}, "run_times": {"this_property": ["r²SCAN single point with electric field gradients, 2 runs (9 atoms): 19 s (1,690 k-points) and 39 s (3,000 k-points) on 16 vCPUs.", "r²SCAN single point (9 atoms, 648 k-points): 51 s on 4 vCPUs (AMD EPYC).", "Together these used 19 vCPU-minutes."]}}